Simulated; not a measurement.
{"formula": "Nb2MoSe4S2", "space_group": "R3m", "property": "orbital make-up of the electronic states", "method": {"name": "r²SCAN+rVV10, with Löwdin's projections of the states", "program": "our DFT code", "known_error": "In our tests on 61 crystals, our DFT code and VASP agreed within 0.05 eV on a centre and 1 point on a share nine times in ten, but another choice of orbitals often changes a share by 10 to 60% of itself, and typically moves a centre by 0.1 eV, or by 0.3 for an early metal's d and 0.7 for a metal's p."}, "notes": ["Our DFT code projects the states on free atoms' orbitals, made orthogonal by Löwdin's method, and our own script averages over energy, so counts and shares are approximate.", "A shell's centre is the mean energy of the middle 80% of its filled states, over all its element's atoms, and its marks are the means around their 10% and 90% points. Its count includes its share of the bonds, so a formally empty shell has one too.", "Energies are from the Fermi level, and states are counted down to −17 eV. A shell may have gaps between its marks, so its centre is a mean and needn't be a level. Weight in a distant band can pull a mark far out, and the centre too.", "Densities of states are of both spins, and are converged to about 5%, except beside narrow peaks and in dips. Those at the Fermi level are averaged over about 0.1 eV, so beside a steep edge they take in its tail.", "The rest of the states lies in shells that aren't named, such as most elements' outer s, or in no orbital, as between the atoms. Most metals' empty p shells aren't projected on, so their neighbours' counts and shares take in part of that weight.", "These states are calculated without spin–orbit coupling, which would split Se 4p."], "caution": "Some of these results are doubtful; see the notes after them.", "values": {"filled_shells": {"Nb 4d": {"electrons_per_atom": 4.1, "centre_eV": -2.87, "lower_mark_eV": null, "upper_mark_eV": -0.6}, "Mo 4d": {"electrons_per_atom": 5.0, "centre_eV": -3.56, "lower_mark_eV": null, "upper_mark_eV": -1.2}, "Se 4p": {"electrons_per_atom": 4.3, "centre_eV": -2.97, "lower_mark_eV": -5.1, "upper_mark_eV": -1.1}, "S 3p": {"electrons_per_atom": 4.3, "centre_eV": -3.94, "lower_mark_eV": -6.0, "upper_mark_eV": -1.8}}, "states_at_the_fermi_level_per_eV_per_atom": 0.057, "mean_states_per_eV_per_atom_in_ranges_from_the_fermi_level": {"−1.5 to 0 eV": 0.54, "−0.3 to 0 eV": 0.054, "0 to 0.3 eV": 0.38, "0 to 1.5 eV": 0.32}, "shares_at_the_fermi_level_percent": {"Nb 4d": 71, "Se 4p": 19, "Mo 4d": 4, "S 3p": 2, "the rest": 5}, "states_at_the_fermi_level_per_eV_per_atom_of_its_element": {"Nb 4d": 0.18, "Mo 4d": 0.018, "Se 4p": 0.024, "S 3p": 0.005}}, "structure": {"cell": {"a": 3.364, "c": 57.467}, "sites": [["Nb", "3a", 0, 0, 0], ["Nb", "3a", 0, 0, 0.2187], ["Mo", "3a", 0, 0, 0.4433], ["Se", "3a", 0, 0, 0.3037], ["Se", "3a", 0, 0, 0.363], ["Se", "3a", 0, 0, 0.8557], ["Se", "3a", 0, 0, 0.915], ["S", "3a", 0, 0, 0.0839], ["S", "3a", 0, 0, 0.1361]], "relaxed_in": "r²SCAN+rVV10", "starting_structure": "a calculated one from the Alexandria database"}, "ground_state": {"method": "r²SCAN+rVV10", "program": "our DFT code", "energy_above_hull_meV_per_atom": 53, "magnetic_order": "antiferromagnetic"}, "notes_on_the_results": {"notes": ["Part of Nb 4d lies far down, among the s bands, which pull its lower mark down to −8.3 eV, so that isn't given as a value.", "Part of Mo 4d lies far down, among the s bands, which pull its lower mark down to −8.3 eV, so that isn't given as a value.", "Averaged over about 0.1 eV, the curve that gives the ranges' means has 0.122 at its own Fermi level, so the figures at the Fermi level depend much on how the states are smeared and sampled.", "Within 1.5 eV of the Fermi level the density of states, per eV and atom and averaged over about 0.1 eV, is highest (1.27) at −1.45 eV. It stays above half of that from −2.38 to −1.07 eV, which reaches beyond those 1.5 eV. Within 1.5 eV of the Fermi level it is lowest (0.039) at −0.10 eV.", "The remaining notes are on the crystal's structure and ground state.", "The crystal's relaxation began in space group P3m1 with 9 atoms in the primitive cell, and didn't keep that symmetry.", "DFT often gives a metal weak moments that the real one lacks, so this one's may not be real.", "The ground state's bands, in r²SCAN+rVV10, touch or overlap only slightly, and that functional can close a real gap."]}, "run_times": {"this_property": ["Our DFT code, r²SCAN+rVV10 single point with density of states (36 atoms, 363 k-points, 2,400-point k-mesh for the density of states, spin-polarised): 36 min on 32 vCPUs (AMD EPYC)."]}}